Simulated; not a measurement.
{"formula": "Fe3Co", "space_group": "Fm-3m", "property": "vacancy", "of": {"defect": "Co vacancy", "charge": 0}, "method": {"name": "r²SCAN supercell, relaxed in a fixed cell", "program": "dft", "known_error": "In 25 pure metals the vacancy's energy was 0.3 eV from the measured one on average and up to 1.1 eV off; no alloy or metallic compound was checked, and of magnetic compounds only two oxides, whose O vacancies were 0.3 and 0.9 eV too high."}, "notes": ["It is in a ferromagnetic supercell of 64 atoms that repeats every 9.8 Å.", "In the compound the chemical potential of Co is at most its element's, and wherever it is lower, the vacancy costs less by as much.", "The remaining notes are on the crystal's structure and ground state.", "r²SCAN puts the magnetic metals Cr, Fe and Co too low in energy beside many of their compounds, so one that has been made can seem unstable, most of all where that element is among its competing phases.", "r²SCAN can give a metal moments that are too large, or that the real one lacks, and can choose the wrong order."], "caution": "The crystal's structure or ground state is in some doubt; see the notes after the results.", "structure": {"cell": {"a": 5.676}, "sites": [["Fe", "4a", 0, 0, 0], ["Fe", "8c", 0.25, 0.25, 0.25], ["Co", "4b", 0.5, 0.5, 0.5]], "relaxed_in": "r²SCAN", "starting_structure": "an ordered model of a disordered alloy, made by putting other elements into a structure from the Materials Project or the Crystallography Open Database and relaxing it with the learned potential PET-OMat"}, "values": {"formation_energy_with_its_atom_put_in_its_element_eV": 3.03, "the_same_with_no_atom_moved_eV": 3.28, "element_as": "ferromagnetic fcc Co (space group Fm-3m, lower in r²SCAN than its usual form)", "change_of_net_moment_muB": -1.7}, "ground_state": {"method": "r²SCAN", "program": "dft", "energy_above_hull_meV_per_atom": 17, "magnetic_order": "ferromagnetic"}, "notes_on_the_results": {"notes": ["Relaxing moves the nearest atoms: 14 Fe by between 0.08 Å inwards and 0.03 Å outwards.", "A learned potential (PET-OMat) gave DFT its first guess, and found no other low minimum by pushing the atoms around this vacancy.", "The remaining notes are on the crystal's structure and ground state.", "Another structure of this formula, one from the Materials Project in space group P4/mmm, lies 11 meV per atom below the crystal."]}, "run_times": {"this_property": ["The learned potential PET-OMat, relaxations of a supercell with a vacancy (63 atoms, 1 defect position): 22 s on 16 vCPUs (Intel Xeon).", "r²SCAN relaxation in a fixed cell, 2 runs (3×3×3 k-mesh, spin-polarised, 4 steps): 36 s (64 atoms) and 43 s (63 atoms) on 16 vCPUs (AMD EPYC).", "r²SCAN single point, 2 runs (4 atoms, spin-polarised): 3 s (432 k-points) and 11 s (3,456 k-points) on 4 vCPUs (AMD EPYC).", "r²SCAN single point, 2 runs (63 atoms, spin-polarised): 30 s (3×3×3 k-mesh) and 1.8 min (6×6×6 k-mesh) on 16 vCPUs (AMD EPYC).", "Together these used 64 vCPU-minutes.", "Its runs, timed or not, include those on the perfect crystal, but not any shared ones behind its element's energy."]}}